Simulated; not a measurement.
{"molecule": "FeOBr", "what": "How bromooxoiron ionises, takes up an electron and breaks into ions, in the gas", "formula": "BrFeO", "about": "Each species is calculated as one molecule in vacuum, in its lowest form found. Molecules are chosen to fill series, and some have never been made.", "series": ["The ions of MOBr, in the gas", "The ions of Fe(O)X, in the gas", "The ions of FeOBrₙ, in the gas", "Ions by the loss of O from MOBr, in the gas", "Ions by the loss of O from Fe(O)X, in the gas", "Ions by the loss of O from FeOBrₙ, in the gas", "Ions by the loss of Br from MOBr, in the gas", "Ions by the loss of X from Fe(O)X, in the gas"], "method": {"program": "PySCF 2.15.1, with density fitting. Our own code converges most of its orbitals, by direct minimisation, moves the atoms, and does some of its sums in a faster order.", "structures": "Relaxed in ωB97X-D3(BJ) and def2-TZVP (def2-SVP on C and H past 12 atoms), with core potentials beyond Kr, and with diffuse s and p functions for an anion. Differences of its forces gave the harmonic vibrations. Hirshfeld's charges and spins rest on spherical, spin-restricted Hartree–Fock atoms in their ground configurations, with fractional fillings.", "search": "A neutral's shapes, conformers and spins were searched with the learned potential OrbMol-v2, and then with DFT. Each ion was relaxed in its likely spins, first in def2-SVP, from the neutral's structure, from forms that the potential proposed and, with up to 8 atoms, from stretched and bent ones. It's the lowest form that any start reached, even if its bonds changed. Other isomers weren't searched for, and may lie lower.", "energies": "Differences of single points on those structures, with all electrons and scalar relativity (X2C), in x2c-TZVPPall with diffuse s, p and d functions (on H, x2c-TZVPall with a diffuse s). Each electronic state is the lowest found in ωB97X-D3(BJ), and the other methods start from it. Open shells are unrestricted, and so is a singlet where that was found to lower it. The main method is ωB97M-V, whose VV10 term is added after convergence, and B2GP-PLYP is a double hybrid. Each species has the spin that is lowest in ωB97M-V, unless all three other functionals put another lower. PBE0, and r²SCAN more so, tend to spread a hole or an extra electron too widely, which makes such ions too stable. An anion counts only if it holds its electron, in ωB97M-V and at its own structure, since the energy of one that doesn't depends on the basis.", "CCSD(T)": "On BHandHLYP's determinant of the same state, in x2c-QZVPPall with diffuse s to f functions (on H, x2c-TZVPPall with diffuse s and p). The empty orbitals are cut to the natural ones with fillings over about 10⁻⁴, and MP2 adds the rest. The valence is correlated, with the outer core of groups 1 to 12 and the filled d shell of groups 13 and 14. It isn't extrapolated to a complete basis.", "shared_terms": "Every method's value includes the same spin–orbit shift, from two-component X2C with Boettger's screening, in a split-valence basis, with 30% exact and 70% non-collinear Slater exchange, whose spin part is scaled where a transition metal's spin would otherwise change. In tests that scaling itself lowered a state by up to 0.14 eV (2% of an ionisation energy), and which states had it isn't recorded. The shift can also miss much of a degenerate level's lowering, which matters most in small radicals of heavy metals. Adiabatic values and thresholds are for 0 K, with the same unscaled zero-point energies. Vertical ones have none. An affinity is positive where the anion lies below the neutral.", "neutrals_whose_search_was_refined_in_PBE0-D3(BJ)_in_dft": ["FeBr"]}, "checks_against_measurements": ["On 24 measured vertical ionisation energies of transition metals' compounds (d⁰ and d¹⁰ halides and oxides, metallocenes and two carbonyls), ωB97M-V is off by a mean of 0.22 eV (2.3%), which passes the limit of 5% that was set beforehand, as do its trends. It had no case like this one, so this counts as unchecked.", "On 23 measured adiabatic ionisation energies of transition metals' compounds (small oxides, carbonyls, Cp compounds and three monofluorides), ωB97M-V is off by a mean of 0.22 eV (2.9%), which passes the limit of 5% that was set beforehand, as do its trends. It had no case like this one, so this counts as unchecked.", "On 36 measured adiabatic electron affinities of transition metals' compounds (mostly oxides and carbonyls, with only two halides), ωB97M-V is off by a mean of 0.20 eV (9.8%), which passes the limit of 12% that was set beforehand, as do its trends. It had no case like this one, so this counts as unchecked.", "On 14 measured vertical detachment energies (two thirds of them of metal halides' closed-shell anions), ωB97M-V is off by a mean of 0.13 eV (2.7%), but that is too few to judge. It gave no value for 1 more. Its mean signed error is -2.0%, and its largest is 0.22 eV. Its differences between related molecules are 17% off, and 5 of the 5 that are clearly not zero have the right sign. The other methods' mean errors are PBE0-D3(BJ) 11.1% on 14, r²SCAN-D4 15.0% on 14, B2GP-PLYP-D3(BJ) 5.4% on 14, CCSD(T) 1.2% on 14.", "On 16 measured thresholds of dissociative ionisation (of halomethanes, three hydrides and three carbonyls), ωB97M-V is off by a mean of 0.25 eV (2.1%), which passes the limit of 3% that was set beforehand, as do its trends. It had no case like this one, so this counts as unchecked.", "Vertical affinities and the other thresholds have no check of their own."], "check_of_the_search": "120 of these molecules, of up to 25 atoms, were drawn at random and calculated again from other starts, with twice the search. Of 63 main-group ones, 59 kept their ionisation energies and adiabatic affinity within 0.05 eV (about 0.5% of an ionisation energy), and in 1 a value changed by over 0.2 eV or only one search found the ion. Of 57 with a transition metal, 54 kept their ionisation energies and adiabatic affinity within 0.05 eV (about 0.5% of an ionisation energy), and in none a value changed by over 0.2 eV or only one search found the ion.", "check_in_a_second_code": "Psi4 1.11 repeated ωB97M-V's single points for 56 small molecules drawn at random, from its own first guess and with no search for the electronic state. Of 99 adiabatic ionisation energies and affinities, 88 agree within 0.02 eV (about 0.2% of an ionisation energy, or 1% of an affinity), and 9 differ by over 0.1 eV. In 8 of those Psi4's total energies are the higher, as they would be if it stopped in a higher state. The median difference is 0.3 meV. ", "doubts": ["Some of these results are doubtful; see the notes after them."], "ionisation": {"vertical_ionisation_energy": {"eV": {"ωB97M-V": 10.62, "PBE0-D3(BJ)": 10.53, "r²SCAN-D4": 10.29, "B2GP-PLYP-D3(BJ)": 10.63, "CCSD(T)": 10.67}, "agreement": "They agree on its sign, and span 0.38 eV (4% of ωB97M-V's).", "of_which_eV": {"spin–orbit": -0.14}}, "adiabatic_ionisation_energy": {"eV": {"ωB97M-V": 10.29, "PBE0-D3(BJ)": 10.13, "r²SCAN-D4": 9.67, "B2GP-PLYP-D3(BJ)": 11.04, "CCSD(T)": 10.13}, "agreement": "They agree on its sign, and span 1.37 eV (13% of ωB97M-V's).", "of_which_eV": {"zero-point": 0.01, "spin–orbit": -0.01}}, "the_ion's_relaxation_from_the_neutral's_structure_in_ωB97M-V_eV": -0.47, "the_orbital_that_is_emptied_in_ωB97M-V": {"percent_on": {"Br 4p": 89, "Fe 3d": 7}, "rms_radius_Å": 1.5, "without_that_electron_it_is_a": "quintet"}}, "attachment": {"vertical_electron_affinity": {"eV": {"ωB97M-V": 2.73, "PBE0-D3(BJ)": 2.52, "r²SCAN-D4": 2.46, "B2GP-PLYP-D3(BJ)": 2.4, "CCSD(T)": 2.43}, "agreement": "They agree on its sign, and span 0.33 eV (12% of ωB97M-V's).", "of_which_eV": {"spin–orbit": 0.0}}, "adiabatic_electron_affinity": {"eV": {"ωB97M-V": 2.8, "PBE0-D3(BJ)": 2.58, "r²SCAN-D4": 2.51, "B2GP-PLYP-D3(BJ)": 2.48, "CCSD(T)": 2.49}, "agreement": "They agree on its sign, and span 0.32 eV (11% of ωB97M-V's).", "of_which_eV": {"zero-point": 0.0, "spin–orbit": 0.0}}, "anion's_vertical_detachment_energy": {"eV": {"ωB97M-V": 2.91, "PBE0-D3(BJ)": 2.69, "r²SCAN-D4": 2.62, "B2GP-PLYP-D3(BJ)": 2.56, "CCSD(T)": 2.6}, "agreement": "They agree on its sign, and span 0.35 eV (12% of ωB97M-V's).", "of_which_eV": {"spin–orbit": 0.0}}, "the_ion's_relaxation_from_the_neutral's_structure_in_ωB97M-V_eV": -0.07, "the_extra_electron's_orbital_in_the_relaxed_anion_in_ωB97M-V": {"percent_on": {"Fe 3d": 100}, "rms_radius_Å": 0.8, "without_that_electron_it_is_a": "sextet"}}, "breaking": {"a_threshold_is": "The least energy that an electron has to bring, for two parts at rest in their lowest forms. An ion can appear later than that, since no barrier or rate of breaking is calculated, and attachment happens only at the molecule's resonances, which aren't calculated either. A negative threshold means that the step gives out energy. To break a bond into neutrals or an ion pair, an electron usually has to excite the molecule first, which can take several eV more than the energy given. Only the breaks that are listed were calculated, and another, such as one within a ligand or the loss of H2 or HX, may need less.", "breaks": [{"parts": [{"species": "FeBr", "name": "iron monobromide", "spins": {"FeBr": "sextet", "FeBr⁺": "quintet", "FeBr⁻": "quintet"}, "in_ωB97M-V_eV": {"adiabatic ionisation energy": 7.71, "adiabatic electron affinity": 1.82}}, {"species": "O", "name": "oxygen atom", "spins": {"O": "triplet", "O⁺": "quartet", "O⁻": "doublet"}, "in_ωB97M-V_eV": {"adiabatic ionisation energy": 13.79, "adiabatic electron affinity": 1.47}}], "thresholds": [{"bond dissociation energy at 0 K": "FeOBr → FeBr + O", "eV": {"ωB97M-V": 4.46, "PBE0-D3(BJ)": 4.47, "r²SCAN-D4": 5.11, "B2GP-PLYP-D3(BJ)": 4.67, "CCSD(T)": 4.84}, "agreement": "They agree on its sign, and span 0.65 eV (15% of ωB97M-V's).", "of_which_eV": {"zero-point": -0.07, "spin–orbit": 0.0}}, {"dissociative ionisation": "e⁻ + FeOBr → FeBr⁺ + O + 2 e⁻", "eV": {"ωB97M-V": 12.17, "PBE0-D3(BJ)": 12.29, "r²SCAN-D4": 12.94, "B2GP-PLYP-D3(BJ)": 12.53, "CCSD(T)": 12.73}, "agreement": "They agree on its sign, and span 0.77 eV (6% of ωB97M-V's).", "of_which_eV": {"zero-point": -0.06, "spin–orbit": -0.01}, "dissociation_energy_of_FeOBr⁺_into_these_in_ωB97M-V_eV": 1.88}, {"dissociative ionisation": "e⁻ + FeOBr → FeBr + O⁺ + 2 e⁻", "eV": {"ωB97M-V": 18.25, "PBE0-D3(BJ)": 18.29, "r²SCAN-D4": 18.8, "B2GP-PLYP-D3(BJ)": 18.31, "CCSD(T)": 18.34}, "agreement": "They agree on its sign, and span 0.55 eV (3% of ωB97M-V's).", "of_which_eV": {"zero-point": -0.07, "spin–orbit": 0.0}, "dissociation_energy_of_FeOBr⁺_into_these_in_ωB97M-V_eV": 7.96}, {"dissociative attachment": "e⁻ + FeOBr → FeBr⁻ + O", "eV": {"ωB97M-V": 2.64, "PBE0-D3(BJ)": 2.88, "r²SCAN-D4": 3.38, "B2GP-PLYP-D3(BJ)": 3.11, "CCSD(T)": 3.13}, "agreement": "They agree on its sign, and span 0.74 eV (28% of ωB97M-V's).", "of_which_eV": {"zero-point": -0.07, "spin–orbit": 0.0}, "dissociation_energy_of_FeOBr⁻_into_these_in_ωB97M-V_eV": 5.44}, {"dissociative attachment": "e⁻ + FeOBr → FeBr + O⁻", "eV": {"ωB97M-V": 2.99, "PBE0-D3(BJ)": 3.1, "r²SCAN-D4": 3.62, "B2GP-PLYP-D3(BJ)": 3.29, "CCSD(T)": 3.44}, "agreement": "They agree on its sign, and span 0.63 eV (21% of ωB97M-V's).", "of_which_eV": {"zero-point": -0.07, "spin–orbit": 0.0}, "dissociation_energy_of_FeOBr⁻_into_these_in_ωB97M-V_eV": 5.79}, {"ion pair": "e⁻ + FeOBr → FeBr⁺ + O⁻ + e⁻", "eV": {"ωB97M-V": 10.7, "PBE0-D3(BJ)": 10.93, "r²SCAN-D4": 11.45, "B2GP-PLYP-D3(BJ)": 11.16, "CCSD(T)": 11.34}, "agreement": "They agree on its sign, and span 0.75 eV (7% of ωB97M-V's).", "of_which_eV": {"zero-point": -0.06, "spin–orbit": -0.01}}]}, {"parts": [{"species": "FeO", "name": "iron monoxide", "spins": {"FeO": "quintet", "FeO⁺": "sextet", "FeO⁻": "quartet"}, "in_ωB97M-V_eV": {"adiabatic ionisation energy": 8.66, "adiabatic electron affinity": 1.58}}, {"species": "Br", "name": "bromine atom", "spins": {"Br": "doublet", "Br⁺": "triplet", "Br⁻": "singlet"}, "in_ωB97M-V_eV": {"adiabatic ionisation energy": 11.71, "adiabatic electron affinity": 3.23}}], "thresholds": [{"bond dissociation energy at 0 K": "FeOBr → FeO + Br", "eV": {"ωB97M-V": 3.3, "PBE0-D3(BJ)": 3.44, "r²SCAN-D4": 3.48, "B2GP-PLYP-D3(BJ)": 4.11, "CCSD(T)": 3.6}, "agreement": "They agree on its sign, and span 0.81 eV (25% of ωB97M-V's).", "of_which_eV": {"zero-point": -0.03, "spin–orbit": -0.15}}, {"dissociative ionisation": "e⁻ + FeOBr → FeO⁺ + Br + 2 e⁻", "eV": {"ωB97M-V": 11.96, "PBE0-D3(BJ)": 12.06, "r²SCAN-D4": 12.18, "B2GP-PLYP-D3(BJ)": 12.0, "CCSD(T)": 12.07}, "agreement": "They agree on its sign, and span 0.22 eV (2% of ωB97M-V's).", "of_which_eV": {"zero-point": -0.03, "spin–orbit": -0.15}, "dissociation_energy_of_FeOBr⁺_into_these_in_ωB97M-V_eV": 1.67}, {"dissociative ionisation": "e⁻ + FeOBr → FeO + Br⁺ + 2 e⁻", "eV": {"ωB97M-V": 15.01, "PBE0-D3(BJ)": 15.19, "r²SCAN-D4": 15.29, "B2GP-PLYP-D3(BJ)": 15.78, "CCSD(T)": 15.28}, "agreement": "They agree on its sign, and span 0.77 eV (5% of ωB97M-V's).", "of_which_eV": {"zero-point": -0.03, "spin–orbit": -0.21}, "dissociation_energy_of_FeOBr⁺_into_these_in_ωB97M-V_eV": 4.72}, {"dissociative attachment": "e⁻ + FeOBr → FeO⁻ + Br", "eV": {"ωB97M-V": 1.72, "PBE0-D3(BJ)": 2.05, "r²SCAN-D4": 2.1, "B2GP-PLYP-D3(BJ)": 2.22, "CCSD(T)": 2.1}, "agreement": "They agree on its sign, and span 0.50 eV (29% of ωB97M-V's).", "of_which_eV": {"zero-point": -0.03, "spin–orbit": -0.2}, "dissociation_energy_of_FeOBr⁻_into_these_in_ωB97M-V_eV": 4.52}, {"dissociative attachment": "e⁻ + FeOBr → FeO + Br⁻", "eV": {"ωB97M-V": 0.07, "PBE0-D3(BJ)": 0.17, "r²SCAN-D4": 0.15, "B2GP-PLYP-D3(BJ)": 0.88, "CCSD(T)": 0.34}, "agreement": "They agree on its sign, and span 0.81 eV (1157% of ωB97M-V's).", "of_which_eV": {"zero-point": -0.03, "spin–orbit": 0.0}, "dissociation_energy_of_FeOBr⁻_into_these_in_ωB97M-V_eV": 2.87}, {"ion pair": "e⁻ + FeOBr → FeO⁺ + Br⁻ + e⁻", "eV": {"ωB97M-V": 8.73, "PBE0-D3(BJ)": 8.8, "r²SCAN-D4": 8.85, "B2GP-PLYP-D3(BJ)": 8.77, "CCSD(T)": 8.81}, "agreement": "They agree on its sign, and span 0.12 eV (1% of ωB97M-V's).", "of_which_eV": {"zero-point": -0.03, "spin–orbit": 0.0}}]}], "notes": ["In ωB97M-V the lowest dissociative ionisation here is e⁻ + FeOBr → FeO⁺ + Br + 2 e⁻, at 11.96 eV. It's the lowest in the other methods too.", "In ωB97M-V the lowest dissociative attachment here is e⁻ + FeOBr → FeO + Br⁻, at 0.07 eV. It's the lowest in the other methods too."]}, "structures": [{"species": "FeOBr", "spin": "sextet", "⟨S²⟩_in_ωB97M-V": 8.77, "spins_relaxed": ["doublet", "quartet", "sextet"], "electronic_energies_of_other_low_spins_over_this_one_eV": {"quartet": {"ωB97M-V": 0.18, "PBE0-D3(BJ)": 0.35, "r²SCAN-D4": 0.58, "B2GP-PLYP-D3(BJ)": 0.71, "note": "This is a mixture of spins (⟨S²⟩ is 4.54 in ωB97M-V), so the pure quartet's gap may differ much."}}, "starts_relaxed": {"by the learned potential": 26, "by DFT": 15}, "in_ωB97X-D3(BJ)": {"parts": [{"part": "Fe", "count": 1, "Hirshfeld_charge_e": 0.62, "Hirshfeld_spin": 4.03}, {"part": "O", "count": 1, "distances_Å": {"Fe–O": 1.632}, "Hirshfeld_charge_e": -0.36, "Hirshfeld_spin": 0.87}, {"part": "Br", "count": 1, "distances_Å": {"Fe–Br": 2.302}, "Hirshfeld_charge_e": -0.26, "Hirshfeld_spin": 0.1}], "angles_degrees": {"Br–Fe–O": [180]}, "zero_point_energy_eV": 0.085, "harmonic_wavenumbers_cm⁻¹": "67 68 307 921", "atoms_Å": "Fe 0.000 0.000 0.000; O 1.513 -0.136 0.597; Br -2.129 0.182 -0.858"}}, {"species": "FeOBr⁺", "spin": "quintet", "⟨S²⟩_in_ωB97M-V": 6.11, "spins_relaxed": ["singlet", "triplet", "quintet", "septet"], "electronic_energies_of_other_low_spins_over_this_one_eV": {"septet": {"ωB97M-V": 0.42, "PBE0-D3(BJ)": 0.41, "r²SCAN-D4": 0.87, "B2GP-PLYP-D3(BJ)": 0.15}, "triplet": {"ωB97M-V": 0.45, "PBE0-D3(BJ)": 0.55, "r²SCAN-D4": 0.66, "B2GP-PLYP-D3(BJ)": 0.46, "note": "This is a mixture of spins (⟨S²⟩ is 2.97 in ωB97M-V), so the pure triplet's gap may differ much."}}, "starts_relaxed": {"by the learned potential": 72, "by DFT": 23}, "in_ωB97X-D3(BJ)": {"parts": [{"part": "Fe", "count": 1, "Hirshfeld_charge_e": 0.88, "Hirshfeld_spin": 3.29}, {"part": "O", "count": 1, "distances_Å": {"Fe–O": 1.559}, "Hirshfeld_charge_e": -0.09, "Hirshfeld_spin": 0.47}, {"part": "Br", "count": 1, "distances_Å": {"Fe–Br": 2.161}, "Hirshfeld_charge_e": 0.2, "Hirshfeld_spin": 0.24}], "angles_degrees": {"Br–Fe–O": [107]}, "zero_point_energy_eV": 0.098, "harmonic_wavenumbers_cm⁻¹": "192 394 997", "atoms_Å": "Fe 0.000 0.000 0.000; O 0.878 -0.901 0.920; Br -1.954 -0.915 -0.111"}}, {"species": "FeOBr⁻", "spin": "quintet", "⟨S²⟩_in_ωB97M-V": 6.02, "spins_relaxed": ["singlet", "triplet", "quintet", "septet"], "starts_relaxed": {"by the learned potential": 44, "by DFT": 11}, "in_ωB97X-D3(BJ)": {"parts": [{"part": "Fe", "count": 1, "Hirshfeld_charge_e": 0.1, "Hirshfeld_spin": 3.54}, {"part": "O", "count": 1, "distances_Å": {"Fe–O": 1.66}, "Hirshfeld_charge_e": -0.64, "Hirshfeld_spin": 0.37}, {"part": "Br", "count": 1, "distances_Å": {"Fe–Br": 2.42}, "Hirshfeld_charge_e": -0.47, "Hirshfeld_spin": 0.08}], "angles_degrees": {"Br–Fe–O": [180]}, "zero_point_energy_eV": 0.084, "harmonic_wavenumbers_cm⁻¹": "118 120 237 873", "atoms_Å": "Fe 0.000 0.000 0.000; O 1.567 0.044 0.547; Br -2.284 -0.060 -0.798"}}], "notes_on_the_results": {"doubts": ["ωB97M-V is 0.64 eV from CCSD(T) for e⁻ + FeOBr → FeBr⁺ + O⁻ + e⁻ (and over 0.35 eV for 5 more thresholds), so the main value is unsure.", "CCSD(T) is unsure, since its triples move it by 0.77 eV for e⁻ + FeOBr → FeBr + O⁺ + 2 e⁻ (and over 0.6 eV for 2 more thresholds).", "The double hybrid lies 0.76 eV outside the other functionals' range for the adiabatic ionisation energy (and over 0.6 eV for 2 thresholds). Either side may be wrong, as where one determinant describes a species badly.", "In the reference determinant of CCSD(T), FeOBr⁺ is a mixture of spins (⟨S²⟩ is 6.54, against 6.00 for a pure quintet), which makes CCSD(T) and B2GP-PLYP-D3(BJ) less sure.", "The methods disagree on the spin of FeBr: the quartet is lower in ωB97M-V, by up to 0.17 eV. The relaxed FeBr is taken as the sextet in every method.", "In ωB97M-V, FeO⁻ is a mixture of spins (⟨S²⟩ is 4.30, against 3.75 for a pure quartet), and no energy is corrected for that.", "In ωB97M-V, FeOBr⁺ at the neutral's structure is a mixture of spins (⟨S²⟩ is 6.86, against 6.00 for a pure quintet), and no energy is corrected for that.", "In B2GP-PLYP-D3(BJ) the adiabatic ionisation energy is above the vertical one, by up to 0.27 eV in electronic energy, which a method's own lowest structures and states couldn't give. These are single points on ωB97X-D3(BJ)'s, so at least one of the two values is poor there."]}, "run_times": ["search over shapes, conformers and spins, with the learned potential OrbMol-v2, 2 runs (2 to 3 atoms): 11 to 14 s each on 4 vCPUs (AMD EPYC).", "ωB97X-D3(BJ) relaxations of a neutral species, with its vibrations, and its single points in four functionals and with spin–orbit coupling, and its ions at that structure, its Hartree–Fock orbitals and its dipole in small fields, in PySCF, 5 runs (1 to 3 atoms): 18 to 989 s each on 4 vCPUs (AMD EPYC).", "CCSD(T) in a quadruple-zeta basis, in PySCF, 12 runs (2 to 3 atoms): 42 to 512 s each on 8 vCPUs (AMD EPYC).", "search over the ions' shapes, conformers and spins, with the learned potential OrbMol-v2 (3 atoms): 35 s on 4 vCPUs (AMD EPYC).", "ωB97X-D3(BJ) relaxations of a cation, with its vibrations, and its single points in four functionals and with spin–orbit coupling, in PySCF, 5 runs (1 to 3 atoms): 7 to 1,140 s each on 4 vCPUs (AMD EPYC).", "ωB97X-D3(BJ) relaxations of an anion, with its vibrations, and its single points in four functionals and with spin–orbit coupling, in PySCF, 5 runs (1 to 3 atoms): 10 to 594 s each on 4 vCPUs (AMD EPYC).", "CCSD(T) in a quadruple-zeta basis, in PySCF, 6 runs (1 atoms): 5 to 16 s each on 4 vCPUs (AMD EPYC)."]}